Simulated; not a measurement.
{"formula": "Ba6Ge2O", "space_group": "P2_1/c", "property": "electric field gradients and quadrupole couplings", "method": {"name": "r²SCAN", "program": "dft", "known_error": "In our tests on 74 crystals, 83 quadrupole couplings of various elements lay typically 10% from the measured ones, and within 25% four times in five, though small ones can be far off."}, "notes": ["The gradients are for atoms at rest. Vzz is the tensor's principal value of largest size. A coupling is the size of eQVzz/h, for the isotope's tabulated quadrupole moment Q (Stone, IAEA, INDC(NDS)-0833, 2021). A site's number counts its element's sites in the structure's order."], "caution": "Some of these results are doubtful; see the notes after them.", "structure": {"cell": {"a": 7.612, "b": 8.134, "c": 13.375, "beta": 124.53}, "sites": [["Ba", "4e", 0.1277, 0.2018, 0.4436], ["Ba", "4e", 0.2391, 0.6804, 0.4469], ["Ba", "4e", 0.3415, 0.0317, 0.2383], ["Ge", "4e", 0.2251, 0.0712, 0.7495], ["O", "2a", 0, 0, 0]], "relaxed_in": "r²SCAN", "starting_structure": "a calculated one from the Alexandria database"}, "values": {"sites": {"Ba1": {"Vzz_1e21_V_per_m2": 7.62, "asymmetry": 0.3, "isotope": "137Ba", "quadrupole_coupling_size_MHz": 43.5, "highest_NQR_line_MHz": 22.1}, "Ba2": {"Vzz_1e21_V_per_m2": 6.37, "asymmetry": 0.87, "isotope": "137Ba", "quadrupole_coupling_size_MHz": 36.3, "highest_NQR_line_MHz": 20.3}, "Ba3": {"Vzz_1e21_V_per_m2": 9.02, "asymmetry": 0.7, "isotope": "137Ba", "quadrupole_coupling_size_MHz": 51.5, "highest_NQR_line_MHz": 27.7}, "Ge": {"Vzz_1e21_V_per_m2": 2.92, "asymmetry": 0.69, "isotope": "73Ge", "quadrupole_coupling_size_MHz": 13.8, "highest_NQR_line_MHz": 2.21}, "O": {"Vzz_1e21_V_per_m2": 1.03, "asymmetry": 0.42, "Vzz_axis": "towards a neighbouring Ba", "isotope": "17O", "quadrupole_coupling_size_MHz": 0.64, "highest_NQR_line_MHz": 0.186}}}, "ground_state": {"method": "r²SCAN", "program": "dft", "energy_above_hull_meV_per_atom": null, "magnetic_order": "none"}, "notes_on_the_results": {"notes": ["By Löwdin's projections, O's p orbital along the axis of Vzz holds 1.65 electrons, and the two across it 1.67 each on average. These counts move charge from anions to cations, so they compare only between sites with like neighbours, and to about 0.03 electron. In our tests an imbalance of under 0.2 electron followed the gradient poorly.", "Where the asymmetry is near 1, Vzz's sign and axis say little.", "The remaining notes are on the crystal's structure and ground state.", "In r²SCAN, a gap as narrow as this crystal's is often half the real one, or less."]}, "run_times": {"this_property": ["r²SCAN single point with electric field gradients (18 atoms, 60 k-points): 16 s on 16 vCPUs (AMD EPYC).", "r²SCAN single point (18 atoms, 60 k-points): 19 s on 16 vCPUs (AMD EPYC).", "Together these used 9.3 vCPU-minutes."]}}